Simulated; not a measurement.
{"formula": "HfMnB4", "space_group": "P6/mmm", "property": "plasma frequency and Fermi velocity", "method": {"name": "r²SCAN", "program": "The DFT code and BoltzTraP2 26.3.1", "known_error": "In our tests on 28 metals, its plasma frequencies missed the measured ones by 13% in the median and were mostly too high, most of all in the magnets Fe and FeSn, at 1.7 and 2.6 times the measured."}, "notes": ["BoltzTraP2 interpolated the bands from 2560 irreducible k-points. The sums over the Fermi surface are at 300 K, without spin–orbit coupling. The plasma frequency is Drude's, unscreened. All electrons are taken to have one mean free path λ, which isn't calculated. Correlations that make electrons heavier are left out.", "These are the figures of the magnetic order that is given, and can change much with that order.", "The remaining notes are on the crystal's structure and ground state.", "r²SCAN can give a metal moments that are too large, or that the real one lacks, and can choose the wrong order."], "values": {"plasma_frequency_eV": 2.96, "rms_fermi_velocity_1e5_m_per_s": 4.91, "resistivity_times_mean_free_path_1e-16_ohm_m2": 29.7, "lowest_plasma_frequency_eV": 2.22, "highest_plasma_frequency_eV": 3.26, "resistivity_times_mean_free_path_along_best_axis_1e-16_ohm_m2": 24.5, "resistivity_times_mean_free_path_along_worst_axis_1e-16_ohm_m2": 51.5}, "structure": {"cell": {"a": 3.082, "c": 6.459}, "sites": [["Hf", "1a", 0, 0, 0], ["Mn", "1b", 0, 0, 0.5], ["B", "4h", "1/3", "2/3", 0.268]], "relaxed_in": "r²SCAN", "starting_structure": "a calculated one from the Open Quantum Materials Database"}, "ground_state": {"method": "r²SCAN", "program": "dft", "energy_above_hull_meV_per_atom": 30, "magnetic_order": "antiferromagnetic"}, "notes_on_the_results": {"notes": ["The plasma frequency is 3.26 eV in the ab plane and 2.22 along c, with a root mean square of 2.96. On their own k-mesh, these sums have 0.12 states per eV and atom at the Fermi level.", "The resistivity times λ is 24.5 × 10⁻¹⁶ Ω m² in the ab plane and 51.5 along c, with a harmonic mean of 29.7."]}, "run_times": {"this_property": ["r²SCAN single point with band energies, 11 runs (12 atoms, 1,024 k-points, spin-polarised): from 10 s (bands at 81 k-points) to 41 s (bands at 853 k-points) on 16 vCPUs, summing to 4.1 min.", "BoltzTraP2, band interpolation and Boltzmann transport, 5 runs (12 atoms, 10 bands): from 7 s (81 irreducible k-points) to 69 s (2,560 irreducible k-points) on 4 vCPUs (AMD EPYC), summing to 1.8 min.", "Together these used 73 vCPU-minutes."]}}